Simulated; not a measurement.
{"formula": "Pd2HfAl", "space_group": "Fm-3m", "property": "sound speeds, the Debye temperature, and rough estimates of the thermal conductivity", "method": {"name": "Christoffel's equation for sound, starting from the crystal as relaxed in r²SCAN+D3", "program": "dft", "run_in": "r²SCAN+D3", "by_quantity": ["Debye temperature, longitudinal speed of sound, transverse speed of sound: r²SCAN+D3, from the elastic constants"], "in_general": "The elastic constants, from strained cells in the ground state's own method, give the speeds and the Debye temperature. Cahill's model gives the conductivity of a glass, and Slack's formula a rough one for the crystal, with no scattering calculated and the anharmonicity guessed from Poisson's ratio. In our test on 51 measured crystals, with r²SCAN's elastic constants, Slack's was typically off by a factor of 2.6, either way. The ground state's own program gives the stresses. Our own scripts fit the elastic constants to them, and apply the published formulas."}, "caution": "Some of these results are doubtful; see the notes after them.", "structure": {"cell": {"a": 6.354}, "sites": [["Pd", "8c", 0.25, 0.25, 0.25], ["Hf", "4a", 0, 0, 0], ["Al", "4b", 0.5, 0.5, 0.5]], "relaxed_in": "r²SCAN+D3", "starting_structure": "a calculated one from the Materials Project"}, "values": {"longitudinal_sound_speed_of_a_polycrystal_in_km/s": 4.39, "shear_sound_speed_of_a_polycrystal_in_km/s": 1.51, "Debye_mean_of_the_sound_speeds_in_km/s": 1.71, "highest_sound_speed_in_any_direction_in_km/s": 4.45, "lowest_sound_speed_in_any_direction_in_km/s": 1.34, "acoustic_impedance_of_a_polycrystal_in_MRayl": 47.6, "Debye_temperature_from_the_elastic_constants_in_K": 202, "least_lattice_thermal_conductivity_at_300_K_by_Cahill's_model_in_W/(m_K)": 0.6, "lattice_thermal_conductivity_at_300_K_by_Slack's_formula_in_W/(m_K)": null}, "notes_on_the_results": {"notes": ["Sound, from the elastic constants by the DFT code's r²SCAN+D3: in a polycrystal 4.39 km/s lengthwise and 1.51 in shear, from a bulk modulus of 176 GPa, a shear modulus of 24.6 GPa and a density of 10.83 g/cm³. Its acoustic impedance is 47.6 MRayl.", "The three waves' speeds in km/s are 4.32, 1.63 and 1.63 along a. Over all directions they range from 1.34 to 4.45.", "Debye temperature: 202 K, from a mean speed of 1.71 km/s, which is over the single crystal's directions and weights the slowest waves most.", "Cahill's model gives 0.60 W/(m K) at 300 K for the conductivity that its lattice would have as a glass, which is roughly the least that it could have.", "In r²SCAN+D3 it is a metal, whose electrons carry and scatter heat, so Slack's estimate is left out.", "A strain moves atoms by up to 0.07 Å, so a constant may depend on the strain's size."]}, "run_times": {"this_calculation": ["r²SCAN+D3 relaxation in a fixed cell for the elastic constants, 3 runs (4 atoms, 17×17×17 k-mesh): from 3 s (1 step) to 90 s (5 steps) on 16 vCPUs, summing to 2.1 min.", "r²SCAN+D3 single point for the elastic constants (4 atoms, 17×17×17 k-mesh): 11 s on 4 vCPUs (Intel Xeon).", "Together these used 34 vCPU-minutes."]}}